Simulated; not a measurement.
{"formula": "BiMoO4F", "space_group": "C2/m", "property": "large polarons", "method": {"name": "r²SCAN, by Fröhlich's model and Feynman's solution of it, from the band masses, the Born charges and the vibrations at Γ", "program": "dft", "known_error": "In our tests on six simple semiconductors and halides, the electrons' coupling lay within 20% of the value that follows from measurements in five (listed by Devreese, arXiv:cond-mat/0004497) and was half of it in CuCl (whose measured phonon we took from memory), and holes, edges of d or f bands and compounds of Pb, Bi or Po weren't tested."}, "notes": ["Spin–orbit coupling is left out. Where an edge is made of the levels of Bi, other than s levels, it can change that carrier's mass severalfold, and the other values change with the mass.", "Masses are in electron masses, at the polar phonons' energy from each band edge, and α is the Fröhlich coupling. The model leaves out short-range forces, which can trap a carrier whatever its α.", "Here k is in the reciprocal vectors of the cell that is given.", "The remaining notes are on the crystal's structure and ground state.", "With spin–orbit coupling a gap in r²SCAN is usually too narrow, so it needn't be nearer the real one than the gap without."], "structure": {"cell": {"a": 9.781, "b": 7.446, "c": 7.134, "beta": 107.71}, "sites": [["Bi", "4i", 0.2009, 0, 0.1305], ["Mo", "4i", 0.3493, 0, 0.7112], ["O", "4i", 0.2487, 0, 0.4589], ["O", "4i", 0.4684, 0, 0.2613], ["O", "8j", 0.1935, 0.3111, 0.1646], ["F", "4i", 0.011, 0, 0.8264]], "relaxed_in": "r²SCAN", "starting_structure": "a calculated one from the Alexandria database"}, "values": {"electron_frohlich_coupling": 6.8, "electron_polaron_binding_meV": null, "electron_polaron_mass_m_e": null, "hole_frohlich_coupling": 4.62, "hole_polaron_binding_meV": 225, "hole_polaron_mass_m_e": 4.6, "mean_longitudinal_polar_phonon_meV": 46}, "ground_state": {"method": "r²SCAN", "program": "dft", "energy_above_hull_meV_per_atom": 14, "magnetic_order": "none"}, "notes_on_the_results": {"notes": ["ε∞ is 3.70 and ε₀ is 18.6, and 1/ε∞ − 1/ε₀, as a mean over directions, is 0.213. The longitudinal polar modes that screen most lie between 20 and 120 meV. One mean stands for them only roughly.", "Electrons, at the zone-boundary point k = (1, 0, −0.5): the conductivity mass is 2.7, and α uses ⟨√m⟩² = 3.1. Summed over the polar modes, α is 6.80, and with a mean phonon of 46 meV the length √(ħ/2mω) is 5.2 Å. The polaron is bound by 360 meV, and its mass is 92. With the band's anisotropy, the coupling is taken to add to the polaron's mass as α = 8.09 would in a round band. By direction and band, the masses run from about 1.3 to 6.1 or more, so one mass stands for them only roughly. The polaron's binding and mass count as no value, since so strongly coupled a carrier may well trap itself and hop, which a large polaron's model doesn't describe.", "Holes, at a point near k = (0.59, 0, 0.24): the conductivity mass is 1.3, and α uses ⟨√m⟩² = 1.4. Summed over the polar modes, α is 4.62, and with a mean phonon of 46 meV the length √(ħ/2mω) is 7.8 Å. The polaron is bound by 225 meV, and its mass is 4.6.", "The remaining notes are on the crystal's structure and ground state.", "The crystal lies 14 meV per atom above another structure of this formula, one built by analogy with a form of YMoO₄F, in space group P2_1/c.", "Without spin–orbit coupling, a wide gap in r²SCAN of an oxide of Bi is typically within about 10% of the measured edge of absorption."]}, "run_times": {"this_property": ["r²SCAN DFPT Γ-point phonons, permittivity and Born charges with their ground state (14 atoms, 45 k-points, further k-points of its own for the field's response): 21 s on 16 vCPUs (AMD EPYC).", "r²SCAN single point with band energies, 2 runs (14 atoms, 45 k-points): 9 s (bands at 105 k-points) and 9 s (bands at 197 k-points) on 16 vCPUs (AMD EPYC).", "r²SCAN single point with band energies (14 atoms, 45 k-points, bands at 1 k-point): 10 s on 4 vCPUs (Intel Xeon).", "Together these used 11 vCPU-minutes."]}}